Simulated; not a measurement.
{"formula": "ZnTa2O6", "space_group": "P4_2/mnm", "property": "point defect", "of": {"defect": "F on O's site", "site": ["O", "8j", 0.2957, 0.2957, 0.323]}, "method": {"name": "HSE06 supercell at one k-point, with the atoms held where r²SCAN left them after a search in PBEsol, and corrected for its size", "program": "VASP 6.6.1, with our DFT code for the band gap and the permittivities, and pydefect 0.10.1 for the correction", "known_error": "Twenty donors' levels were 0.13 eV from measured ones on average, but the eight deeper than 0.1 eV were 0.3 off and the worst 1.2."}, "notes": ["Only the nearest neighbours are listed, so longer bonds may be left out.", "In such a compound of Ta, HSE06's gap may be too wide as well as too narrow, and the levels' depths err with it.", "The remaining notes are on the crystal's structure and ground state.", "In a wide-gap oxide of Ti, V, Nb, Ta, Mo or W, the gap in r²SCAN is typically 0 to 15% below the measured edge of absorption, by our tests."], "caution": "Some of these results are doubtful; see the notes after them.", "values": {"host_band_gap_eV": 4.47, "stable_charges": null, "transition_levels": [{"charges": "+1/0", "above_valence_band_eV": null, "below_conduction_band_eV": null}]}, "structure": {"cell": {"a": 4.739, "c": 9.188}, "sites": [["Zn", "2a", 0, 0, 0], ["Ta", "4e", 0, 0, 0.332], ["O", "4f", 0.3109, 0.3109, 0], ["O", "8j", 0.2957, 0.2957, 0.323]], "relaxed_in": "r²SCAN", "starting_structure": "a calculated one from the Materials Cloud three-dimensional crystals database, as copied in the data set Massive Atomic Diversity"}, "ground_state": {"method": "r²SCAN", "program": "our DFT code", "energy_above_hull_meV_per_atom": 7, "magnetic_order": "none"}, "notes_on_the_results": {"notes": ["Charges from +1 to −1 were calculated, in a supercell of 72 atoms whose images lie 9.5 Å apart. There, at one mean-value k-point, away from Γ, VASP relaxed ten defect structures with PBEsol, and then, with r²SCAN, the best at each charge that the defect held. A relaxation stops, often at its first step in the second functional, once it is predicted to gain under 4 meV more in the first or 8 meV in the second, and that gain is counted. One that runs out of steps may have up to 50 meV left. The size correction (after Kumagai and Oba) uses a static permittivity of 38 to 40 by axis. Of two sites it is on the one that is lowest at a charge of +1, by 0.08 eV in PBEsol. Its other charges were started only there, and on another site its levels may differ.", "VASP then ran HSE06 on two of the defect's structures and on the perfect cell, with the atoms held. Those are the states that were stable in r²SCAN or might become so, and the hybrid hasn't tested any other charge. The valence-band top is the perfect cell's highest level, moved by r²SCAN's step from its k-point to the true top, and the gap of 4.5 eV is HSE06's by our DFT code. These values leave out spin–orbit coupling, which narrows the ground state's gap by 0.02 eV.", "The study in r²SCAN has these doubts. An electron traps itself beside it by 0.46 eV, and in the perfect crystal by 0.41 eV, so the defect hardly binds it, and the energy and levels at a charge of 0 aren't counted. The hybrid ran only on its structures, so a level beside a charge of 0 isn't settled here either.", "As the Fermi level rises through the gap, the defect's charge seems to go from +1 to 0. (+1/0) isn't settled: at a charge of 0, the study in r²SCAN, with self-interaction taken out, traps its electron, and the hybrid binds it less than that study does, and by under 0.6 eV if at all, on a structure from that study. It isn't known whether the defect can turn negative.", "Counting from the valence-band top, the study from r²SCAN's energies, in the same gap, has (+1/0) at 4.01 eV. That study's energy at a charge of 0 isn't plain r²SCAN's, whose self-interaction tends to spread a carrier. The trapped electron's energy is taken from its orbital, as calculated in the same structure without that carrier. Not all of that study's levels are settled.", "At a charge of +1, it has 2 Ta at 2.15 Å and 1 Zn at 2.23 Å, where O had 2 Ta at 1.98 Å and 1 Zn at 2.13 Å.", "With self-interaction taken out, the study in r²SCAN traps an electron 0.46 eV from the conduction-band bottom, at a charge of 0. Methods can differ by half an eV or more on such a carrier, even on one structure.", "These further numbers aren't settled. A state at a charge of 0 isn't counted, since a carrier is bound less than in r²SCAN with its self-interaction taken out. If it is counted, then by HSE06's own states, at +1 and 0, (+1/0) lies 0.14 eV below the conduction-band bottom.", "No starting structure put a second electron into the first one's distortion, so a state with two may lie lower than any here, which would deepen its level or add one.", "The remaining notes are on the crystal's structure and ground state.", "The crystal lies 7 meV per atom above another structure of this formula, a measured one (COD 2002311) in space group Pbcn."]}, "run_times": {"this_property": ["Our DFT code, r²SCAN single point (18 atoms, 75 k-points): 10 s on 4 vCPUs (AMD EPYC).", "Our DFT code, HSE06 single point with band energies (18 atoms, 32 k-points, bands at 1 k-point): 25 s on 16 vCPUs (AMD EPYC).", "Our DFT code, r²SCAN single point with band energies (18 atoms, 108 k-points, bands at 4 k-points): 9 s on 4 vCPUs (AMD EPYC).", "Our DFT code, r²SCAN DFPT Γ-point phonons, permittivity and Born charges with their ground state (18 atoms, 75 k-points, further k-points of its own for the field's response): 22 s on 16 vCPUs (AMD EPYC).", "pydefect, finite-size charge corrections, 13 runs: 2 to 5 s each on 4 vCPUs (AMD EPYC), summing to 39 s.", "Its runs, timed or not, include those on the perfect crystal, and the semilocal search for the defect's structures."]}}